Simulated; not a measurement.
{"formula": "CuAgZn3", "space_group": "Pnma", "property": "optical response and colour of a metal", "method": {"name": "r²SCAN", "program": "dft", "known_error": "In our tests on 21 metals, its reflectance near 633 nm missed the measured one by 4 percentage points in the median, but by 19 to 28 in copper, TiN and AuAl₂, and in an earlier test by 38 in VN."}, "notes": ["The spectrum is that of independent particles, without local fields or spin–orbit coupling. The free electrons' damping isn't calculated, but taken as 0.1 eV. The transitions between bands are smeared by 0.1 eV, and their lifetimes, which would smooth peaks and dips, are left out.", "A reflectance is a flat surface's at normal incidence, and the colour is that of its mirror reflection in daylight. They and ε are means over polarisations. The film is free-standing and has that mean ε, and the sunlight is AM1.5G. The sphere is far smaller than the wavelength, and a value for a range is a mean over photon energy.", "r²SCAN puts the filled d bands of Cu and Ag too high, so any transitions from them begin too low, in a true metal by some tenths of an eV.", "The lowest plasmon is taken as the first energy at which ε₁ rises through zero with an ε₂ under 2, or under 5 if that zero is sharp. The strongest peak of energy loss can lie far higher. Over 8 eV ε₁ often grazes zero, so the plasmon can be many eV wide, and another zero could have counted. Its energy hasn't been tested against measurement."], "values": {"unscreened_plasma_energy_of_free_electrons_eV": 8.36, "least_unscreened_plasma_energy_over_polarisations_eV": 8.02, "polarisation_of_plasmon_and_onset": "none, as they are those of the mean ε", "lowest_plasmon_eV": 11.43, "interband_onset_eV": null, "reflectance_percent": {"450 nm": 70, "550 nm": 76, "633 nm": 75, "650 nm": 75}, "permittivity_at_633_nm": {"ε1": -20, "ε2": 22}, "interband_ε2": {"0.5 eV": 32, "0.75 eV": 9.8, "1 eV": 5.6, "1.25 eV": 15, "1.5 eV": 29, "2 eV": 20, "3 eV": 9.2, "5 eV": 3.7}, "plasmonic_quality_−ε1/ε2_at_633_nm": 0.9, "colour_CIELAB": {"L*": 89, "a*": -2, "b*": 4, "C*": 4}, "sunlight_absorbed_by_an_opaque_piece_percent": 22, "daylight_through_a_10_nm_film_percent": 20, "width_of_hyperbolic_range_eV": 0.0, "absorption_of_a_small_sphere_in_water_um2_per_um3": {"400 to 700 nm": 13, "700 to 1350 nm": 3.0}, "mean_interband_ε2_from_800_to_2500_nm": 15}, "structure": {"cell": {"a": 5.306, "b": 4.028, "c": 13.131}, "sites": [["Cu", "4c", 0.1607, 0.25, 0.047], ["Ag", "4c", 0.0436, 0.25, 0.651], ["Zn", "4c", 0.0434, 0.25, 0.8614], ["Zn", "4c", 0.2021, 0.25, 0.2442], ["Zn", "4c", 0.173, 0.25, 0.4528]], "relaxed_in": "r²SCAN", "starting_structure": "a calculated one from the Alexandria database"}, "ground_state": {"method": "r²SCAN", "program": "dft", "energy_above_hull_meV_per_atom": 55, "magnetic_order": "none"}, "notes_on_the_results": {"notes": ["The free electrons' plasma energy is 8.36 eV (8.0 along a, 8.7 along b and 8.3 along c). With the transitions between bands, the lowest plasmon lies at 11.43 eV, where the mean ε₁ rises through zero and ε₂, with the free electrons' part, is 1.4.", "Up to 8 eV, the mean ε₂ of the transitions between bands has a local peak of 29 at 1.6 eV. It is already over 1 at 0.3 eV, the lowest energy that is looked at, so no onset is given. A clear window, in which it stays under 1 just above the plasmon, is looked for only where the plasmon lies under 5 eV.", "At 633 nm, depending on the polarisation, it reflects 77% along a, 73% along b and 73% along c, a contrast of 4 points.", "The absorption of a small sphere of it in water has no strong, clear peak between 0.5 and 5 eV, but rises to 140 μm² per μm³ by 5 eV. The sphere's plasmon needs ε₁ near −3.5 and a small ε₂.", "From 1.26 eV to 1.35 eV, ε₁ is negative for one polarisation and positive for another. But to count as hyperbolic it has to be larger in size than ε₂ in both, and no such range is 0.05 eV wide. Within that stretch it comes nearest at 1.28 eV, where ε is 1.6 + 34i along a, −32 + 12i along b and −27 + 16i along c."]}, "run_times": {"this_property": ["r²SCAN single point with independent-particle optics (20 atoms, 216 k-points, 108-point k-mesh for the optics, 239 bands, k·p interpolation between the k-points): 2.0 min on 16 vCPUs (Intel Xeon)."]}}